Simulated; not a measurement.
{"formula": "Co4RhIr3", "space_group": "C2/m", "property": "orbital make-up of the electronic states", "method": {"name": "r²SCAN, with Löwdin's projections of the states", "program": "our DFT code", "known_error": "In our tests on 61 crystals, our DFT code and VASP agreed within 0.05 eV on a centre and 1 point on a share nine times in ten, but another choice of orbitals often changes a share by 10 to 60% of itself, and typically moves a centre by 0.1 eV, or by 0.3 for an early metal's d and 0.7 for a metal's p."}, "notes": ["Our DFT code projects the states on free atoms' orbitals, made orthogonal by Löwdin's method, and our own script averages over energy, so counts and shares are approximate.", "A shell's centre is the mean energy of the middle 80% of its filled states, over all its element's atoms, and its marks are the means around their 10% and 90% points. Its count includes its share of the bonds, so a formally empty shell has one too.", "Energies are from the Fermi level, and states are counted down to −12 eV. A shell may have gaps between its marks, so its centre is a mean and needn't be a level. Weight in a distant band can pull a mark far out, and the centre too.", "Densities of states are of both spins, and are converged to about 5%, except beside narrow peaks and in dips. Those at the Fermi level are averaged over about 0.1 eV, so beside a steep edge they take in its tail.", "The rest of the states lies in shells that aren't named, such as most elements' outer s, or in no orbital, as between the atoms. Most metals' empty p shells aren't projected on, so their neighbours' counts and shares take in part of that weight.", "These states are calculated without spin–orbit coupling, which would split Ir 5d.", "The remaining notes are on the crystal's structure and ground state.", "r²SCAN puts the magnetic metals Cr, Fe and Co too low in energy beside many of their compounds, so one that has been made can seem unstable, most of all where that element is among its competing phases.", "r²SCAN can give a metal moments that are too large, or that the real one lacks, and can choose the wrong order."], "caution": "The crystal's structure or ground state is in some doubt; see the notes after the results.", "structure": {"cell": {"a": 16.957, "b": 2.648, "c": 4.532, "beta": 94.65}, "sites": [["Co", "4i", 0.1279, 0, 0.3729], ["Co", "4i", 0.2515, 0, 0.733], ["Rh", "2a", 0, 0, 0], ["Ir", "2d", 0, 0.5, 0.5], ["Ir", "4i", 0.3686, 0, 0.1271]], "relaxed_in": "r²SCAN", "starting_structure": "a calculated one from the Alexandria database"}, "values": {"filled_shells": {"Co 3d": {"electrons_per_atom": 7.7, "centre_eV": -2.81, "lower_mark_eV": -5.0, "upper_mark_eV": -0.7}, "Rh 4d": {"electrons_per_atom": 8.2, "centre_eV": -3.47, "lower_mark_eV": -6.3, "upper_mark_eV": -0.8}, "Ir 5d": {"electrons_per_atom": 8.0, "centre_eV": -3.61, "lower_mark_eV": -6.2, "upper_mark_eV": -0.8}}, "states_at_the_fermi_level_per_eV_per_atom": 1.06, "mean_states_per_eV_per_atom_in_ranges_from_the_fermi_level": {"−1.5 to 0 eV": 1.2, "−0.3 to 0 eV": 1.1, "0 to 0.3 eV": 1.05, "0 to 1.5 eV": 1.1}, "shares_at_the_fermi_level_percent": {"Co 3d": 48, "Ir 5d": 34, "Rh 4d": 10, "the rest": 7}, "states_at_the_fermi_level_per_eV_per_atom_of_its_element": {"Co 3d": 1.03, "Rh 4d": 0.86, "Ir 5d": 0.97}}, "ground_state": {"method": "r²SCAN", "program": "our DFT code", "energy_above_hull_meV_per_atom": 76, "magnetic_order": "antiferromagnetic", "kind_of_order_is_decided_in_this_method": false}, "notes_on_the_results": {"notes": ["Within 1.5 eV of the Fermi level the density of states, per eV and atom and averaged over about 0.1 eV, is highest (1.57) at +1.05 eV. Within 1.5 eV of the Fermi level it is lowest (0.61) at the upper end of that range.", "The remaining notes are on the crystal's structure and ground state.", "The magnetic order is undecided, since the lowest states are too close to rank with confidence."]}, "run_times": {"this_property": ["Our DFT code, r²SCAN single point with density of states (16 atoms, 312 k-points, 1,500-point k-mesh for the density of states, spin-polarised): 6.3 min on 16 vCPUs (Intel Xeon)."]}}